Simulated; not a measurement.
{"formula": "CaV2O6", "space_group": "C2/m", "property": "Raman spectrum", "method": {"name": "harmonic modes at Γ, from force constants, Born charges and Raman tensors by perturbation theory in r²SCAN, with Placzek's formula for a powder's areas at 532 nm and 300 K, off resonance", "program": "The DFT code, with our own scripts for the modes, their symmetries and their areas", "known_error": "In our tests on 40 insulators, half of 110 measured Raman lines were met within 1.4%, and nine in ten within 7%."}, "notes": ["Strongest means of largest area. Widths aren't calculated, and a narrow line may stand taller.", "The remaining notes are on the crystal's structure and ground state.", "In our tests on thirteen oxides of pentavalent V, the gap in r²SCAN was from 13% narrower than the measured one to 30% wider, and more often wider."], "caution": "Some of these results are doubtful; see the notes after them.", "values": {"lines_allowed_by_symmetry": 12, "strongest_line_cm-1": null, "strongest_line_percent_of_area": null, "strongest_line_efficiency_1e-9_per_cm_per_sr": null, "total_efficiency_1e-9_per_cm_per_sr": null, "lines": [{"frequency_cm-1": 113, "symmetry": "Ag", "area_percent_of_strongest": null, "kinetic_energy_and_motion": "O 64%, V 36%"}, {"frequency_cm-1": 162, "symmetry": "Bg", "area_percent_of_strongest": null, "kinetic_energy_and_motion": "V 73%, O 27%"}, {"frequency_cm-1": 246, "symmetry": "Bg", "area_percent_of_strongest": null, "kinetic_energy_and_motion": "O 76%, V 24%"}, {"frequency_cm-1": 339, "symmetry": "Bg", "area_percent_of_strongest": null, "kinetic_energy_and_motion": "O 99%"}, {"frequency_cm-1": 553, "symmetry": "Ag", "area_percent_of_strongest": null, "kinetic_energy_and_motion": "O 100%"}, {"frequency_cm-1": 729, "symmetry": "Bg", "area_percent_of_strongest": null, "kinetic_energy_and_motion": "O 98%; stretches V–O"}, {"frequency_cm-1": 894, "symmetry": "Ag", "area_percent_of_strongest": null, "kinetic_energy_and_motion": "O 70%, V 30%; stretches V–O"}, {"frequency_cm-1": 1001, "symmetry": "Ag", "area_percent_of_strongest": null, "kinetic_energy_and_motion": "O 79%, V 21%; stretches V–O"}], "other_lines_cm-1": [156, 253, 318, 438], "optical_modes_by_where_symmetry_allows_them": {"Raman": "8Ag + 4Bg", "infrared": "4Au + 8Bu"}, "mean_electronic_permittivity": 3.74}, "structure": {"cell": {"a": 10.114, "b": 3.636, "c": 7.132, "beta": 103.49}, "sites": [["Ca", "2a", 0, 0, 0], ["V", "4i", 0.2363, 0, 0.6712], ["O", "4i", 0.0903, 0, 0.7284], ["O", "4i", 0.246, 0, 0.3964], ["O", "4i", 0.3601, 0, 0.8739]], "relaxed_in": "r²SCAN", "starting_structure": "a calculated one from the Materials Project"}, "ground_state": {"method": "r²SCAN", "program": "dft", "energy_above_hull_meV_per_atom": 0, "magnetic_order": "none"}, "notes_on_the_results": {"notes": ["Of the 12 lines, 8 are described in full.", "The program's own bound on the numerical error of the Raman tensors, in r²SCAN, stayed over a quarter of their largest entry on the meshes that were tried. So the lines' areas are unsettled, and nothing that rests on them counts as a value.", "By the unsettled areas, the line of largest area, at 162 cm⁻¹ and of symmetry Bg, has an efficiency of 536 × 10⁻⁹ per cm and steradian, and 23% of the area of all the lines. Together, they have 2323 in the same unit.", "The Raman tensors hadn't settled with the k-points and the real-space grids. The DFT code bounds their error by 34% of the largest entry, and a strength goes as their square.", "A separate calculation of its harmonic spectrum, by frozen waves, found no imaginary mode at its own wavevectors.", "The remaining notes are on the crystal's structure and ground state.", "Only estimates put some other structures of this formula higher, so one may still be lower. They rest partly on a stored DFT result in the DFT code's r²SCAN, and partly on a structure that a learned potential relaxed, and DFT didn't."]}, "run_times": {"this_property": ["r²SCAN DFPT Γ-point phonons, permittivity and Born charges with their ground state (9 atoms, 100 k-points): 96 s on 16 vCPUs (AMD EPYC).", "r²SCAN DFPT Raman tensors and χ⁽²⁾ with their ground state, 2 runs (9 atoms, 144-point k-mesh for the field's response in a reduced basis): 4.8 min (75 k-points) and 6.2 min (108 k-points) on 16 vCPUs (AMD EPYC).", "Together these used 3.4 vCPU-hours."]}}